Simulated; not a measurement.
{"formula": "LaSc2Ag2", "space_group": "P4/mbm", "property": "relaxed structure and formation energy", "method": {"name": "r²SCAN", "program": "dft", "known_error": "On alloys and other crystals with few anions or none in our tests, it missed measured formation enthalpies by 0.05 eV per atom and volumes by 1.5% on average. Its competing phases and elements may have used any of our builds. Put on one zero, their energies agreed within 0.13 meV per atom in nine of ten, but about one magnetic run in fifty ended in another state."}, "notes": ["A learned potential took the relaxation's first steps, and DFT finished it. No distortion of lower symmetry was looked for, except any that an order of spins or orbitals brings, so the crystal may be unstable against one.", "The hull is built from a list of measured and predicted phases of these elements, in the same method. Most of those were relaxed by a learned potential and then loosely by DFT, which in a few left the potential's cell as it was.", "In our tests the cohesive energies of 22 transition metals missed by 0.4 eV per atom on average, and a compound carries its elements' errors in proportion.", "The states at the Fermi level are averaged over about 0.1 eV.", "The formation energy is relative to double hcp La, hcp Sc (ferromagnetic in r²SCAN, unlike the real metal; the moments lower that metal by about 40 meV per Sc atom) and fcc Ag.", "Our list of phases has no other structure of this formula, so none was compared.", "r²SCAN can give a metal moments that are too large, or that the real one lacks, and can choose the wrong order."], "caution": "Some of these results are doubtful; see the notes after them.", "values": {"formation_energy_eV_per_atom": -0.137, "energy_above_hull_meV_per_atom": 88, "cohesive_energy_eV_per_atom": 3.68, "band_gap_eV": 0.0, "states_at_fermi_level_per_eV_per_atom": 0.65, "unenhanced_sommerfeld_coefficient_mJ_per_K2_per_mol_of_atoms": 1.53, "density_g_per_cm3": 6.49, "volume_Å3_per_atom": 22.75, "magnetic_order": "ferromagnetic", "kind_of_order_is_decided_in_this_method": false, "net_moment_μB_per_formula_unit": 1.01, "dimensions_of_bonding": 3, "is_polar": false, "nearest_neighbours_Å": {"Sc–Ag": 2.94, "La–La": 3.22}, "neighbours": {"La": "2 La at 3.22 Å, 4 Sc at 3.25 Å and 8 Ag at 3.57 Å", "Sc": "6 Ag (2 at 2.94 and 4 at 2.95 Å), 3 Sc (2 at 3.22 and 1 at 3.32 Å) and 2 La at 3.25 Å", "Ag": "6 Sc (2 at 2.94 and 4 at 2.95 Å), 2 Ag at 3.22 Å and 4 La at 3.57 Å"}, "lowest_mixture_of_other_formulas": [{"formula": "Sc2Ag", "space_group": "Fd-3m", "share_of_atoms": 0.6, "formation_energy_eV_per_atom": -0.195, "structure_is_from": "Alexandria"}, {"formula": "LaAg", "space_group": "Pnma", "share_of_atoms": 0.4, "formation_energy_eV_per_atom": -0.268, "structure_is_by_analogy": true}], "energy_above_that_mixture_meV_per_atom": 88}, "structure": {"cell": {"a": 8.405, "c": 3.22}, "sites": [["La", "2a", 0, 0, 0], ["Sc", "4g", 0.1395, 0.6395, 0], ["Ag", "4h", 0.3463, 0.8463, 0.5]], "relaxed_in": "r²SCAN", "before_relaxation": {"source": "a calculated one from the Alexandria database", "space_group": "P4/mbm", "cell": {"a": 8.422, "c": 3.263}, "sites": [["La", "2a", 0, 0, 0], ["Sc", "4g", 0.1376, 0.6376, 0], ["Ag", "4h", 0.3438, 0.8438, 0.5]]}}, "notes_on_the_results": {"notes": ["The magnetic order is undecided, since the lowest states are too close to rank with confidence."]}, "run_times": {"relaxation_and_ground_state": ["The learned potential PET-MAD, first guess at the structure, which DFT may not use (10 atoms): 11 s on 4 vCPUs (AMD EPYC).", "r²SCAN single point, 8 runs: from 15 s (10 atoms, 144 k-points, light settings) to 98 s (20 atoms, 72 k-points, spin-polarised, light settings) on 4 vCPUs (Intel Xeon), summing to 6.0 min.", "r²SCAN single point, 4 runs (spin-polarised): from 14 s (10 atoms, 400 k-points) to 34 s (20 atoms, 180 k-points) on 16 vCPUs (AMD EPYC), summing to 93 s.", "r²SCAN relaxation (10 atoms, 192 k-points, spin-polarised, 5 steps): 14 s on 16 vCPUs (AMD EPYC).", "r²SCAN single point (20 atoms, 96 k-points, spin-polarised, light settings): 1.8 min on 16 vCPUs (AMD EPYC).", "r²SCAN single point with band energies (10 atoms, 360 k-points, bands at 128 k-points, spin-polarised): 27 s on 16 vCPUs (AMD EPYC).", "Together these used 89 vCPU-minutes."]}}